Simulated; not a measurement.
{"formula": "PbClF", "space_group": "P4/nmm", "property": "orbital make-up of the electronic states", "method": {"name": "r²SCAN, with Löwdin's projections of the states", "program": "our DFT code", "known_error": "In our tests on 61 crystals, our DFT code and VASP agreed within 0.05 eV on a centre and 1 point on a share nine times in ten, but another choice of orbitals often changes a share by 10 to 60% of itself, and typically moves a centre by 0.1 eV, or by 0.3 for an early metal's d and 0.7 for a metal's p."}, "notes": ["Our DFT code projects the states on free atoms' orbitals, made orthogonal by Löwdin's method, and our own script averages over energy, so counts and shares are approximate.", "A shell's centre is the mean energy of the middle 80% of its filled states, over all its element's atoms, and its marks are the means around their 10% and 90% points. Its count includes its share of the bonds, so a formally empty shell has one too.", "What a shell has below the lowest energy that is counted, as in the 2s bands of N, O and F, is left out, so its count can be short.", "Energies are from the valence-band top, and states are counted down to −12 eV, or −17 for Pb 6s. A shell may have gaps between its marks, so its centre is a mean and needn't be a level. Weight in a distant band can pull a mark far out, and the centre too.", "The shares of the highest filled and the lowest empty state are means over any states that are degenerate with them. Those within 0.3 eV can differ, since a flatter band nearby can outweigh that state.", "The rest of the states lies in shells that aren't named, such as most elements' outer s, or in no orbital, as between the atoms.", "These states are calculated without spin–orbit coupling, which would split Pb 6p.", "The remaining notes are on the crystal's structure and ground state.", "Without spin–orbit coupling, the gap in r²SCAN of a halide of Tl or Pb is typically about 10% too narrow.", "With spin–orbit coupling a gap in r²SCAN is usually too narrow, so it needn't be nearer the real one than the gap without."], "structure": {"origin_choice": 2, "cell": {"a": 4.108, "c": 7.262}, "sites": [["Pb", "2c", 0.25, 0.25, 0.2043], ["Cl", "2c", 0.25, 0.25, 0.6502], ["F", "2a", 0.75, 0.25, 0]], "relaxed_in": "r²SCAN", "starting_structure": "a measured one from the Crystallography Open Database"}, "values": {"filled_shells": {"Pb 6s": {"electrons_per_atom": 1.9, "centre_eV": -5.15, "lower_mark_eV": -6.8, "upper_mark_eV": -0.4}, "Pb 6p": {"electrons_per_atom": 0.8, "centre_eV": -2.92, "lower_mark_eV": -4.1, "upper_mark_eV": -1.1}, "Cl 3p": {"electrons_per_atom": 5.5, "centre_eV": -1.2, "lower_mark_eV": -3.1, "upper_mark_eV": -0.3}, "F 2p": {"electrons_per_atom": 5.6, "centre_eV": -3.12, "lower_mark_eV": -5.0, "upper_mark_eV": -1.6}}, "shares_within_0.3_eV_of_the_valence_band_top_percent": {"Cl 3p": 68, "Pb 6s": 20, "F 2p": 10, "Pb 6p": 1, "the rest": 1}, "shares_within_0.3_eV_of_the_conduction_band_bottom_percent": {"Pb 6p": 85, "Cl 3p": 2, "Pb 6s": 1, "F 2p": 1, "the rest": 11}, "shares_of_the_highest_filled_state_percent": {"Cl 3p": 88, "Pb 6s": 10, "Pb 6p": 1, "the rest": 1}, "shares_of_the_lowest_empty_state_percent": {"Pb 6p": 87, "Pb 6s": 1, "the rest": 12}}, "ground_state": {"method": "r²SCAN", "program": "our DFT code", "energy_above_hull_meV_per_atom": 0, "magnetic_order": "none"}, "run_times": {"this_property": ["Our DFT code, r²SCAN single point with density of states (6 atoms, 144 k-points, 1,568-point k-mesh for the density of states): 15 s on 4 vCPUs (AMD EPYC)."]}}